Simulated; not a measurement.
{"series": "Core levels after adsorption of the compounds MI3 on hydroxylated α-Al₂O₃(0001), with 15.3 bridging OH per nm²", "what_changes": "the central atom M", "about": "These values are gathered from the members' own records, and the series may have further members that aren't given here. A pair of members is compared in the methods that have both. The methods disagree on it if two put it in opposite orders, each by more than any stated margin, and it's otherwise too close to tell if one is within that margin. Signs are counted likewise. A percentage is null where the mean size is within the margin. Agreement between methods doesn't show that they're right.", "quantities": [{"quantity": "shift of the named atom's line from the free molecule's, in eV", "methods_and_checks": ["Plane-wave PAW DFT in VASP 6.6.1, as the difference of total energies with and without a core hole, corrected on a surface for the hole's periodic images. Each functional takes the same structure, which r²SCAN+rVV10 in our DFT code relaxed, mostly from a learned potential's proposal. Each element's binding energies are tied to one measured line, so the functionals' agreement on their size shows little, and it's their changes between members that test them. The runs have a frozen core, and on our test molecules r²SCAN's 2p shifts of Al, Si, P and S were on average 6 to 7% larger than all-electron PySCF's, by up to 0.6 eV, and some metals' were off by as large a share or more. A small shift whose initial- and final-state parts nearly cancel can be off by a larger one. A member with unlike atoms of an element gives the sort that its note names. Unless the quantity names an element, that atom can be of another element from one member to the next, as the one that binds comes first. Outside metals each face has its own zero, its vacuum level, so a change of binding energy between faces includes that of their potentials, and spectra wouldn't show it as it stands. Members can differ in their site and coverage, and their own records have the known errors."], "members": [{"member": "AlI3", "note": "2p3/2 of Al in AlI3, bonded to 3 I, and to 3 O of the surface; counted from free AlI3's Al bonded to 3 I; its sort is unchecked against measurements", "r²SCAN": -2.85, "HSE06": -2.93, "PBEsol": -2.93}, {"member": "InI3", "note": "3d5/2 of In in InI3, bonded to 3 I, and to 3 O of the surface; counted from free InI3's In bonded to 3 I; its sort is unchecked against measurements", "r²SCAN": -3.23, "HSE06": -3.28, "PBEsol": -3.26}], "agreement": {"margin": 0.1, "all methods": {"on_each_member's_sign": {"agree": 2, "disagree": 0}, "on_each_pair's_order": {"agree": 1, "disagree": 0}}, "HSE06 against r²SCAN": {"on_each_member's_sign": {"agree": 2, "disagree": 0}, "on_each_pair's_order": {"agree": 1, "disagree": 0}, "mean_difference": -0.065, "mean_absolute_difference_as_percent_of_the_mean_size": 2.1, "mean_absolute_difference_in_changes_between_members_as_percent_of_their_mean_size": 7.9}, "PBEsol against r²SCAN": {"on_each_member's_sign": {"agree": 2, "disagree": 0}, "on_each_pair's_order": {"agree": 1, "disagree": 0}, "mean_difference": -0.055, "mean_absolute_difference_as_percent_of_the_mean_size": 1.8, "mean_absolute_difference_in_changes_between_members_as_percent_of_their_mean_size": 13.2}}}, {"quantity": "I 3d5/2 binding energy from the clean face's vacuum level, in eV", "methods_and_checks": ["Plane-wave PAW DFT in VASP 6.6.1, as the difference of total energies with and without a core hole, corrected on a surface for the hole's periodic images. Each functional takes the same structure, which r²SCAN+rVV10 in our DFT code relaxed, mostly from a learned potential's proposal. Each element's binding energies are tied to one measured line, so the functionals' agreement on their size shows little, and it's their changes between members that test them. The runs have a frozen core, and on our test molecules r²SCAN's 2p shifts of Al, Si, P and S were on average 6 to 7% larger than all-electron PySCF's, by up to 0.6 eV, and some metals' were off by as large a share or more. A small shift whose initial- and final-state parts nearly cancel can be off by a larger one. A member with unlike atoms of an element gives the sort that its note names. Unless the quantity names an element, that atom can be of another element from one member to the next, as the one that binds comes first. Outside metals each face has its own zero, its vacuum level, so a change of binding energy between faces includes that of their potentials, and spectra wouldn't show it as it stands. Members can differ in their site and coverage, and their own records have the known errors."], "members": [{"member": "AlI3", "note": "3d5/2 of I in AlI3, bonded to Al; its sort is unchecked against measurements", "r²SCAN": 622.73, "HSE06": 622.7, "PBEsol": 622.86}, {"member": "InI3", "note": "3d5/2 of I in InI3, bonded to In; its sort is unchecked against measurements", "r²SCAN": 623.25, "HSE06": 623.24, "PBEsol": 623.34}], "agreement": {"margin": 0.1, "all methods": {"on_each_member's_sign": {"agree": 2, "disagree": 0}, "on_each_pair's_order": {"agree": 1, "disagree": 0}}, "HSE06 against r²SCAN": {"on_each_member's_sign": {"agree": 2, "disagree": 0}, "on_each_pair's_order": {"agree": 1, "disagree": 0}, "mean_difference": -0.02, "mean_absolute_difference_as_percent_of_the_mean_size": 0.0, "mean_absolute_difference_in_changes_between_members_as_percent_of_their_mean_size": 3.8}, "PBEsol against r²SCAN": {"on_each_member's_sign": {"agree": 2, "disagree": 0}, "on_each_pair's_order": {"agree": 1, "disagree": 0}, "mean_difference": 0.11, "mean_absolute_difference_as_percent_of_the_mean_size": 0.0, "mean_absolute_difference_in_changes_between_members_as_percent_of_their_mean_size": 7.7}}}, {"quantity": "shift from the substrate's own line, of a surface atom that the species has changed, in eV", "methods_and_checks": ["Plane-wave PAW DFT in VASP 6.6.1, as the difference of total energies with and without a core hole, corrected on a surface for the hole's periodic images. Each functional takes the same structure, which r²SCAN+rVV10 in our DFT code relaxed, mostly from a learned potential's proposal. Each element's binding energies are tied to one measured line, so the functionals' agreement on their size shows little, and it's their changes between members that test them. The runs have a frozen core, and on our test molecules r²SCAN's 2p shifts of Al, Si, P and S were on average 6 to 7% larger than all-electron PySCF's, by up to 0.6 eV, and some metals' were off by as large a share or more. A small shift whose initial- and final-state parts nearly cancel can be off by a larger one. A member with unlike atoms of an element gives the sort that its note names. Unless the quantity names an element, that atom can be of another element from one member to the next, as the one that binds comes first. Outside metals each face has its own zero, its vacuum level, so a change of binding energy between faces includes that of their potentials, and spectra wouldn't show it as it stands. Members can differ in their site and coverage, and their own records have the known errors."], "members": [{"member": "AlI3", "note": "1s of surface O bonded to H and 2 Al, and to Al of the species; its sort is unchecked against measurements", "r²SCAN": 2.06, "HSE06": 2.06, "PBEsol": 1.91}, {"member": "InI3", "note": "1s of surface O bonded to H and 2 Al, and to In of the species; its sort is unchecked against measurements", "r²SCAN": 1.57, "HSE06": 1.59, "PBEsol": 1.43}], "agreement": {"margin": 0.1, "all methods": {"on_each_member's_sign": {"agree": 2, "disagree": 0}, "on_each_pair's_order": {"agree": 1, "disagree": 0}}, "HSE06 against r²SCAN": {"on_each_member's_sign": {"agree": 2, "disagree": 0}, "on_each_pair's_order": {"agree": 1, "disagree": 0}, "mean_difference": 0.01, "mean_absolute_difference_as_percent_of_the_mean_size": 0.6, "mean_absolute_difference_in_changes_between_members_as_percent_of_their_mean_size": 4.1}, "PBEsol against r²SCAN": {"on_each_member's_sign": {"agree": 2, "disagree": 0}, "on_each_pair's_order": {"agree": 1, "disagree": 0}, "mean_difference": -0.145, "mean_absolute_difference_as_percent_of_the_mean_size": 8.0, "mean_absolute_difference_in_changes_between_members_as_percent_of_their_mean_size": 2.0}}}]}